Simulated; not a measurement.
{"formula": "Ac2RuO6", "space_group": "P2_1/c", "property": "Bader charges", "method": {"name": "r²SCAN, with Bader's analysis of the density", "program": "our DFT code", "known_error": "In our tests on over 100 crystals, our DFT code's and VASP's mean charges of an element differed by 0.01 e in the median, and by about 0.3 e at most, in perchlorates, where our DFT code's match a calculation with all the electrons."}, "notes": ["Sites are numbered by element in the order of the structure's list, and are given only where an element's atoms differ by 0.05 e or more.", "A Bader charge is not an oxidation state: in a salt it's usually smaller, and in an alloy it also counts how the atoms share the space.", "Our own script averages the atoms' charges, and gives any maximum of the density on a bond between two like atoms of a non-metal or metalloid to those atoms.", "The values leave out spin–orbit coupling.", "The remaining notes are on the crystal's structure and ground state.", "The magnetic orders were compared without spin–orbit coupling, which is strong on Ru, and can change which is lowest.", "r²SCAN can choose the wrong magnetic order, or give one to a crystal that really has none."], "caution": "The crystal's structure or ground state is in some doubt; see the notes after the results.", "values": {"mean_charges_e": {"Ac": 2.34, "Ru": 2.18, "O": -1.14}, "charges_of_unlike_sites_e": {"O1": -1.1, "O2": -1.14, "O3": -1.19}, "mean_basin_volumes_Å3": {"Ac": 21.3, "Ru": 9.2, "O": 14.8}}, "structure": {"cell": {"a": 5.6, "b": 6.523, "c": 9.129, "beta": 122.42}, "sites": [["Ac", "4e", 0.2834, 0.0939, 0.746], ["Ru", "2a", 0, 0, 0], ["O", "4e", 0.1257, 0.0418, 0.2355], ["O", "4e", 0.1881, 0.7392, 0.0568], ["O", "4e", 0.3393, 0.1436, 0.0452]], "relaxed_in": "r²SCAN", "starting_structure": "a calculated one from the Alexandria database"}, "ground_state": {"method": "r²SCAN", "program": "our DFT code", "energy_above_hull_meV_per_atom": 17, "magnetic_order": "ferromagnetic", "kind_of_order_is_decided_in_this_method": false}, "notes_on_the_results": {"notes": ["The remaining notes are on the crystal's structure and ground state.", "The magnetic order is undecided, since the lowest states are too close to rank with confidence.", "The gap depends on the order: in r²SCAN and on the same k-points, another state, with opposed spins and no net moment, has a gap of 0.20 eV.", "Without a U, the gap in r²SCAN of a compound with moments on an open d shell can be several times too narrow."]}, "run_times": {"this_property": ["Our DFT code, r²SCAN single point with Bader charges (18 atoms, 384 k-points, spin-polarised): 3.0 min on 16 vCPUs (Intel Xeon)."]}}